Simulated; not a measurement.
{"formula": "K4AmNb5O15", "space_group": "C2/m", "property": "orbital make-up of the electronic states", "method": {"name": "r²SCAN, with Löwdin's projections of the states", "program": "our DFT code", "known_error": "In our tests on 61 crystals, our DFT code and VASP agreed within 0.05 eV on a centre and 1 point on a share nine times in ten, but another choice of orbitals often changes a share by 10 to 60% of itself, and typically moves a centre by 0.1 eV, or by 0.3 for an early metal's d and 0.7 for a metal's p."}, "notes": ["Our DFT code projects the states on free atoms' orbitals, made orthogonal by Löwdin's method, and our own script averages over energy, so counts and shares are approximate.", "A shell's centre is the mean energy of the middle 80% of its filled states, over all its element's atoms, and its marks are the means around their 10% and 90% points. Its count includes its share of the bonds, so a formally empty shell has one too.", "What a shell has below the lowest energy that is counted, as in the 2s bands of N, O and F, is left out, so its count can be short.", "Energies are from the Fermi level, and states are counted down to −12 eV, or −17 for K 3p. A shell may have gaps between its marks, so its centre is a mean and needn't be a level. Weight in a distant band can pull a mark far out, and the centre too.", "In reality the 5f states of Am are much changed by spin–orbit coupling and by correlation, which are left out, so their figures are only a rough guide.", "Densities of states are of both spins, and are converged to about 5%, except beside narrow peaks and in dips. Those at the Fermi level are averaged over about 0.1 eV, so beside a steep edge they take in its tail.", "The empty d shell of K isn't projected on, though those of Ca, Sr and Ba are. So the other atoms' figures take in part of that weight, and can read up to about a fifth higher than they would beside one of those three.", "The rest of the states lies in shells that aren't named, such as most elements' outer s, or in no orbital, as between the atoms. Most metals' empty p shells aren't projected on, so their neighbours' counts and shares take in part of that weight.", "The d shell of Am is wide enough to take in part of the neighbours' states, so its weight in the filled states and at the Fermi level can be too high.", "The remaining notes are on the crystal's structure and ground state.", "Nearly all the compounds of Am from which the hull is built are copies of like elements' compounds, so a missing competing phase is likelier than usual.", "A partly filled 5f shell has several states in r²SCAN, and a calculation can end in one that is up to 0.1 eV per atom above the lowest, with another gap and another ranking of the magnetic orders. In our tests against measurement, r²SCAN bound trivalent americium too weakly, by about 0.8 eV for each Am atom, and tetravalent by 0.4. So it can make americium divalent where it really isn't.", "The ground state's moments on americium are the spins alone, without the orbital moments that spin–orbit coupling brings. In trivalent americium, the usual kind, the orbital moment cancels the spin, so americium may really have no moment.", "r²SCAN puts the filled 5f levels of americium too high and the empty ones too low, which can close a gap, and then makes its magnetic order unreliable.", "Without a U, r²SCAN can turn an insulating oxide or halide with moments into a metal.", "r²SCAN can give a metal moments that are too large, or that the real one lacks, and can choose the wrong order."], "caution": "The crystal's structure or ground state is in some doubt; see the notes after the results.", "values": {"filled_shells": {"K 3p": {"electrons_per_atom": 5.9, "centre_eV": -13.87, "lower_mark_eV": -14.0, "upper_mark_eV": -13.8}, "Am 6d": {"electrons_per_atom": 0.8, "centre_eV": -5.4, "lower_mark_eV": -7.0, "upper_mark_eV": -3.6}, "Am 5f": {"electrons_per_atom": 6.7, "centre_eV": -0.28, "lower_mark_eV": -0.8, "upper_mark_eV": -0.2}, "Nb 4d": {"electrons_per_atom": 2.6, "centre_eV": -6.02, "lower_mark_eV": -7.6, "upper_mark_eV": -2.2}, "O 2p": {"electrons_per_atom": 4.9, "centre_eV": -4.89, "lower_mark_eV": -7.0, "upper_mark_eV": -3.3}}, "states_at_the_fermi_level_per_eV_per_atom": 0.18, "mean_states_per_eV_per_atom_in_ranges_from_the_fermi_level": {"−1.5 to 0 eV": 0.21, "−0.3 to 0 eV": 0.74, "0 to 0.3 eV": 0.19, "0 to 1.5 eV": 0.25}, "shares_at_the_fermi_level_percent": {"Nb 4d": 70, "Am 5f": 21, "O 2p": 7, "the rest": 1}, "states_at_the_fermi_level_per_eV_per_atom_of_its_element": {"Am 6d": 0.018, "Am 5f": 0.99, "Nb 4d": 0.65, "O 2p": 0.021}}, "structure": {"cell": {"a": 16.983, "b": 5.664, "c": 6.935, "beta": 105.76}, "sites": [["K", "4i", 0.2008, 0, 0.7998], ["K", "4i", 0.3998, 0, 0.5967], ["Am", "2a", 0, 0, 0], ["Nb", "2c", 0, 0, 0.5], ["Nb", "4i", 0.2009, 0, 0.3028], ["Nb", "4i", 0.3988, 0, 0.0989], ["O", "2b", 0, 0.5, 0], ["O", "4f", 0.25, 0.25, 0.5], ["O", "4i", 0.0984, 0, 0.3949], ["O", "4i", 0.2994, 0, 0.197], ["O", "8j", 0.0486, 0.2455, 0.7062], ["O", "8j", 0.1459, 0.2452, 0.099]], "relaxed_in": "r²SCAN", "starting_structure": "a guess, made by putting other elements into another crystal's structure, with its cell estimated from like compounds, by learned potentials and a fit to DFT's volumes"}, "ground_state": {"method": "r²SCAN", "program": "our DFT code", "energy_above_hull_meV_per_atom": 0, "magnetic_order": "ferromagnetic", "kind_of_order_is_decided_in_this_method": false}, "notes_on_the_results": {"notes": ["Within 1.5 eV of the Fermi level the density of states, per eV and atom and averaged over about 0.1 eV, is highest (1.27) at −0.25 eV. It stays above half of that from −0.38 to −0.18 eV. Unaveraged, it is under 0.002, as in a gap or a very light band, from about −2.74 to −0.59 eV.", "The remaining notes are on the crystal's structure and ground state.", "The magnetic order is undecided, since the lowest states are too close to rank with confidence.", "Spin–orbit coupling takes the ground state's density of states at the Fermi level from 0.18 to 0.26 per eV per atom."]}, "run_times": {"this_property": ["Our DFT code, r²SCAN single point with density of states (25 atoms, 294 k-points, 1,440-point k-mesh for the density of states, spin-polarised): 21 min on 16 vCPUs (Intel Xeon)."]}}